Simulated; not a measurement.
{"formula": "NaTlIBr", "space_group": "R3m", "property": "relaxed structure and formation energy", "method": {"name": "r²SCAN+rVV10", "program": "our DFT code"}, "notes": ["A learned potential took the relaxation's first steps, and DFT finished it. No distortion of lower symmetry was looked for, except any that an order of spins or orbitals brings, so the crystal may be unstable against one.", "The values with spin–orbit coupling rest on a further run, with no atom moved. All the others leave it out. In our tests on six compounds, our DFT code and VASP differed by 0.01 eV per atom on average in the coupling's effect on the formation energy.", "The hull is built from a list of measured and predicted phases of these elements, in the same method. Most of those were relaxed by a learned potential and then loosely by DFT, which in a few left the potential's cell as it was.", "Without spin–orbit coupling, which lowers free atoms of Tl, Pb, Bi and Po, the cohesive energy is too high.", "The formation energy is relative to bcc Na, hcp Tl, solid I₂ and solid Br₂.", "Our list of phases has no other structure of this formula, so none was compared.", "Without spin–orbit coupling, the gap in r²SCAN+rVV10 of a halide of Tl or Pb is typically about 10% too narrow.", "With spin–orbit coupling a gap in r²SCAN+rVV10 is usually too narrow, so it needn't be nearer the real one than the gap without."], "structure": {"cell": {"a": 4.407, "c": 24.01}, "sites": [["Na", "3a", 0, 0, 0], ["Tl", "3a", 0, 0, 0.1569], ["I", "3a", 0, 0, 0.5856], ["Br", "3a", 0, 0, 0.3978]], "relaxed_in": "r²SCAN+rVV10", "before_relaxation": {"source": "a calculated one from the Alexandria database", "space_group": "R3m", "cell": {"a": 4.537, "c": 24.192}, "sites": [["Na", "3a", 0, 0, 0], ["Tl", "3a", 0, 0, 0.1577], ["I", "3a", 0, 0, 0.585], ["Br", "3a", 0, 0, 0.3978]]}}, "values": {"formation_energy_eV_per_atom": -1.194, "energy_above_hull_meV_per_atom": 68, "cohesive_energy_eV_per_atom": 2.8, "band_gap_eV": 2.93, "gap_is_direct": false, "least_direct_gap_eV": 3.54, "density_g_per_cm3": 5.36, "volume_Å3_per_atom": 33.65, "magnetic_order": "none", "formation_energy_with_spin_orbit_eV_per_atom": -1.148, "band_gap_with_spin_orbit_eV": 2.51, "least_direct_gap_with_spin_orbit_eV": 3.2, "dimensions_of_bonding": 3, "is_polar": true, "nearest_neighbours_Å": {"Na–Br": 2.98, "Na–I": 3.2, "Tl–Br": 3.38}, "neighbours": {"Na": "3 Br at 2.98 Å and 3 I at 3.20 Å [NaBr₃I₃ octahedron, angles 87 to 95°]", "Tl": "3 Br at 3.38 Å and 3 I at 3.42 Å [TlBr₃I₃ trigonal prism]", "I": "3 Na at 3.20 Å and 3 Tl at 3.42 Å", "Br": "3 Na at 2.98 Å and 3 Tl at 3.38 Å"}, "shortest_distances_of_other_pairs_Å": {"Na–Tl": 3.77}, "lowest_mixture_of_other_formulas": [{"formula": "NaBr", "space_group": "Fm-3m", "share_of_atoms": 0.5, "formation_energy_eV_per_atom": -1.8, "structure_is_from": "the Materials Project"}, {"formula": "TlI", "space_group": "Cmcm", "share_of_atoms": 0.5, "formation_energy_eV_per_atom": -0.724, "structure_is_from": "the Materials Project"}], "energy_above_that_mixture_meV_per_atom": 68}, "notes_on_the_results": {"notes": ["Through its 3 I and 3 Br, Na shares a face with 1 Tl, edges with 6 Na and 3 Tl, and corners with 9 Tl. Through its 3 I and 3 Br, Tl shares a face with 1 Na, edges with 3 Na and 6 Tl, and corners with 9 Na.", "No moments survive from a start with parallel spins.", "The band gap is indirect, from the zone-boundary point k = (0, 0, 1.5) to the zone-boundary point k = (0.5, 0, 0.5). The least direct gap lies at the zone-boundary point k = (0, 0, 1.5). Here k is in the reciprocal axes of the conventional cell."], "on_the_method": {"known_error": "On compounds with a large volume per atom in our tests, it missed measured formation enthalpies by 0.06 eV per atom and volumes by 1.7% on average. Its competing phases and elements may have used any of our builds. Put on one zero, their energies agreed within 0.13 meV per atom in nine of ten, but about one magnetic run in fifty ended in another state."}}, "run_times": {"relaxation_and_ground_state": ["The learned potential PET-MAD, first guess at the structure, which DFT may not use (4 atoms): 14 s on 4 vCPUs (AMD EPYC).", "Our DFT code, r²SCAN+rVV10 single point, 2 runs (4 atoms): 6 s (49 k-points) and 10 s (64 k-points, spin-polarised) on 4 vCPUs (Intel Xeon).", "Our DFT code, r²SCAN+rVV10 relaxation, 2 runs (4 atoms): 10 s (338 k-points, 2 steps) and 13 s (64 k-points, 7 steps) on 4 vCPUs (Intel Xeon).", "Our DFT code, r²SCAN+rVV10 single point with band energies, 2 runs (4 atoms, 75 k-points): 7 s (bands at 9 k-points) and 10 s (bands at 51 k-points) on 4 vCPUs (Intel Xeon).", "Our DFT code, r²SCAN+rVV10+SOC single point with band energies (4 atoms, 49 k-points, bands at 10 k-points): 12 s on 4 vCPUs (Intel Xeon).", "Our DFT code, r²SCAN+rVV10+SOC single point with band energies (4 atoms, 49 k-points, with a search for the band edges over many further k-points): 7 s on 16 vCPUs (Intel Xeon).", "Together these used 7.3 vCPU-minutes."]}}